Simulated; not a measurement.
{"formula": "Mg2MnPd9", "space_group": "P4/mmm", "property": "plasma frequency and Fermi velocity", "method": {"name": "r²SCAN", "program": "The DFT code and BoltzTraP2 26.3.1", "known_error": "In our tests on 28 metals, its plasma frequencies missed the measured ones by 13% in the median and were mostly too high, most of all in the magnets Fe and FeSn, at 1.7 and 2.6 times the measured."}, "notes": ["The sums over the Fermi surface are at 300 K, without spin–orbit coupling. The plasma frequency is Drude's, unscreened. All electrons are taken to have one mean free path λ, which isn't calculated. Correlations that make electrons heavier are left out.", "These are the figures of the magnetic order that is given, and can change much with that order.", "The remaining notes are on the crystal's structure and ground state.", "r²SCAN can give a metal moments that are too large, or that the real one lacks, and can choose the wrong order."], "caution": "Some of these results are doubtful; see the notes after them.", "values": {"plasma_frequency_eV": 4.57, "rms_fermi_velocity_1e5_m_per_s": 3.56, "resistivity_times_mean_free_path_1e-16_ohm_m2": 10.4, "lowest_plasma_frequency_eV": 4.09, "highest_plasma_frequency_eV": 4.8, "resistivity_times_mean_free_path_along_best_axis_1e-16_ohm_m2": 9.67, "resistivity_times_mean_free_path_along_worst_axis_1e-16_ohm_m2": 12.3}, "structure": {"cell": {"a": 3.919, "c": 11.772}, "sites": [["Mg", "2g", 0, 0, 0.3328], ["Mn", "1a", 0, 0, 0], ["Pd", "1c", 0.5, 0.5, 0], ["Pd", "2e", 0, 0.5, 0.5], ["Pd", "2h", 0.5, 0.5, 0.3319], ["Pd", "4i", 0, 0.5, 0.1641]], "relaxed_in": "r²SCAN", "starting_structure": "a calculated one from the Alexandria database"}, "ground_state": {"method": "r²SCAN", "program": "dft", "energy_above_hull_meV_per_atom": 7, "magnetic_order": "antiferromagnetic"}, "notes_on_the_results": {"notes": ["The plasma frequency is 4.80 eV in the ab plane and 4.09 along c, with a root mean square of 4.57. On their own k-mesh, these sums have 0.95 states per eV and atom at the Fermi level.", "The resistivity times λ is 9.67 × 10⁻¹⁶ Ω m² in the ab plane and 12.3 along c, with a harmonic mean of 10.4.", "These figures aren't quite converged: between the two densest k-meshes that were used, the lowest, the middle and the highest plasma frequency differ by 0.19, 0.13 and 0.13 eV, and their root mean square by 3%.", "A check of the slopes at some points suggests that the interpolation makes the plasma frequency about 4% too low."]}, "run_times": {"this_property": ["r²SCAN single point with band energies, 70 runs (24 atoms, 324 k-points, spin-polarised): from 54 s (bands at 36 k-points) to 2.6 min (bands at 208 k-points) on 16 vCPUs (AMD EPYC), summing to 2.1 h.", "BoltzTraP2, band interpolation and Boltzmann transport, 6 runs (24 atoms, 36 bands): from 8 s (36 irreducible k-points) to 84 s (2,686 irreducible k-points) on 4 vCPUs (AMD EPYC), summing to 2.5 min.", "BoltzTraP2, band interpolation and Boltzmann transport (24 atoms, 36 bands, 7,056 irreducible k-points): 7.2 min on 32 vCPUs (Intel Xeon).", "Together these used 38 vCPU-hours."]}}